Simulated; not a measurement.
{"material": "amorphous Zr₀.₆Tm₀.₄O₁.₅₄N₀.₁₇ on Si", "family": "amorphous insulators on silicon, germanium and other cubic channels", "design": {"channel": "Si", "host": "Zr", "guest": "Tm", "share": 0.4, "nitrogen": 0.1}, "what": "one cell of amorphous Zr₀.₆Tm₀.₄O₁.₅₄N₀.₁₇", "formula": "Tm14Zr21N6O54", "method": "Quenched from the melt with the learned potential PET-MAD, which also gave the vibrations, and relaxed with its cell in r²SCAN (our DFT code). The gap with vibrations is from one snapshot, so its difference from the gap at rest is noisy. A gap is at Γ. It passes over one filled level for every 20 anions, and up to as many empty ones that are spread over fewer than ten atoms. The optical permittivity is from r²SCAN in VASP.", "check_against_measurements": {"summary": "This method failed its check, against internal photoemission from one group on 12 channels and photoemission from seven groups on silicon. Between channels, a change in the insulator's conduction edge over the channel's valence edge was 0.68 eV off (root mean square), where 0.5 was allowed and predicting no change gives 0.70. A change of insulator was 0.69 eV off for electrons, against 0.64, and 0.87 for holes, against 0.92. Without silica, both were about twice as far off as predicting no change. Against internal photoemission, the conduction edges of insulators other than silica lay 0.5 eV too low on silicon, on average, and 0.5 eV too high on germanium. Barriers for holes were 0.7 eV too high on average, and Al₂O₃'s and HfO₂'s on silicon 0.9 to 2.3 eV too high. Nine of the alloy channels weren't compared, SiGe among them. The channel's gap, which the barrier for electrons subtracts, is unchecked, as are the density, the permittivity and the bonds.", "properties": {}}, "known_limit": "Where our DFT code holds a lanthanide's 4f shell in the core, it uses pslibrary's PAW files with an added f projector. That projector was set by agreement with VASP, so a repeat in VASP isn't wholly independent.", "caveats": ["The learned potential treated Tm as Lu. DFT has Tm with its 4f shell in the core, so the edges leave out any 4f levels.", "By our own rule, a cell is partly crystallised if its cations' strongest Bragg peak is over half a perfect crystal's. Glassy ones have 0.15 to 0.4 of it, and some lie between.", "The hybrid's gaps of these glasses can miss those of real films by about 2 eV either way. Silica's is 9.9 eV against a measured 8.9 (Afanas'ev and Stesmans, 2000)."], "quench_ps": 13.8, "partly_crystallised": false, "density_g_cm3": 7.121, "optical_permittivity_zz": 4.664, "gap_ev": {"r2scan": 3.603, "hse06": 4.488, "dielectric_dependent_pbe0": 4.95, "dielectric_dependent_pbe0_with_vibrations": 4.726}, "cations": {"Tm": {"anions_around": 7.214, "median_bond_angstrom": 2.297}, "Zr": {"anions_around": 6.286, "median_bond_angstrom": 2.129}}, "largest_force_left_ev_angstrom": 0.025, "structure_from_learned_potential": {"lattice_angstrom": [[10.663, 0.0, 0.0], [0.0, 10.663, 0.0], [0.0, 0.0, 10.663]], "sites_fractional": [["O", 0.6038, 0.6007, 0.5133], ["Tm", 0.8888, 0.7784, 0.317], ["O", 0.8487, 0.4894, 0.232], ["N", 0.9969, 0.4335, 0.9834], ["Zr", 0.9643, 0.431, 0.3666], ["O", 0.7083, 0.6894, 0.2375], ["O", 0.3534, 0.9327, 0.1646], ["O", 0.6394, 0.0201, 0.9779], ["O", 0.1278, 0.7975, 0.3605], ["O", 0.7576, 0.5153, 0.9853], ["O", 0.1191, 0.1588, 0.3783], ["N", 0.5277, 0.8547, 0.6168], ["O", 0.7377, 0.0774, 0.5098], ["Zr", 0.6643, 0.1843, 0.3136], ["Tm", 0.1131, 0.9742, 0.4874], ["Zr", 0.5519, 0.9634, 0.1451], ["O", 0.3083, 0.9645, 0.4244], ["Zr", 0.9855, 0.0956, 0.2356], ["O", 0.7054, 0.266, 0.9592], ["O", 0.3397, 0.3096, 0.4384], ["Zr", 0.0808, 0.1433, 0.7756], ["Zr", 0.5008, 0.2959, 0.5539], ["Zr", 0.6661, 0.6601, 0.0617], ["Zr", 0.2911, 0.4742, 0.3135], ["O", 0.1371, 0.3396, 0.7333], ["O", 0.3257, 0.6424, 0.4352], ["O", 0.7605, 0.7968, 0.9756], ["O", 0.9564, 0.0955, 0.6162], ["N", 0.5077, 0.1454, 0.178], ["O", 0.1436, 0.4664, 0.4478], ["Zr", 0.8293, 0.3632, 0.0878], ["Tm", 0.8288, 0.0995, 0.9435], ["O", 0.2446, 0.4889, 0.9904], ["Zr", 0.9823, 0.4515, 0.7925], ["O", 0.5168, 0.7873, 0.019], ["O", 0.101, 0.4486, 0.2197], ["Zr", 0.5628, 0.1573, 0.8406], ["Zr", 0.941, 0.8301, 0.9812], ["O", 0.4289, 0.449, 0.6472], ["O", 0.5139, 0.1207, 0.4321], ["O", 0.9444, 0.3356, 0.5315], ["O", 0.7955, 0.8106, 0.7408], ["Zr", 0.3154, 0.8017, 0.3139], ["Zr", 0.3671, 0.6614, 0.9974], ["N", 0.1957, 0.0958, 0.6398], ["O", 0.6934, 0.9984, 0.2703], ["Zr", 0.0834, 0.5789, 0.0726], ["Tm", 0.1447, 0.293, 0.0652], ["Zr", 0.8078, 0.2287, 0.6138], ["O", 0.4672, 0.3186, 0.8982], ["O", 0.0207, 0.6726, 0.9009], ["Zr", 0.7397, 0.6588, 0.634], ["O", 0.2714, 0.6494, 0.1756], ["Tm", 0.6362, 0.4529, 0.8366], ["Zr", 0.8527, 0.9377, 0.6161], ["O", 0.9102, 0.2589, 0.7877], ["Tm", 0.3289, 0.1341, 0.299], ["O", 0.9459, 0.9664, 0.368], ["Tm", 0.2706, 0.0017, 0.9967], ["Tm", 0.6555, 0.5139, 0.3384], ["O", 0.211, 0.1799, 0.9145], ["O", 0.908, 0.9718, 0.1041], ["Zr", 0.6009, 0.9285, 0.4541], ["O", 0.9499, 0.2104, 0.0654], ["Tm", 0.6125, 0.8604, 0.8285], ["O", 0.163, 0.0989, 0.1493], ["Tm", 0.1173, 0.6619, 0.5084], ["Tm", 0.1584, 0.2778, 0.5346], ["Tm", 0.4872, 0.3455, 0.1068], ["O", 0.0137, 0.8313, 0.6021], ["N", 0.5984, 0.6491, 0.7641], ["O", 0.647, 0.2945, 0.7054], ["O", 0.9795, 0.7259, 0.1395], ["Tm", 0.3108, 0.4173, 0.8082], ["O", 0.7637, 0.8181, 0.4873], ["O", 0.2646, 0.7988, 0.6304], ["Zr", 0.1731, 0.7318, 0.7815], ["O", 0.9268, 0.6081, 0.4368], ["N", 0.3351, 0.6322, 0.8074], ["O", 0.6624, 0.3464, 0.2018], ["O", 0.8131, 0.5029, 0.7179], ["Tm", 0.367, 0.9882, 0.6464], ["O", 0.5101, 0.8381, 0.317], ["O", 0.9956, 0.9832, 0.865], ["O", 0.6697, 0.3285, 0.4584], ["O", 0.7273, 0.0587, 0.7593], ["O", 0.4734, 0.4862, 0.2713], ["O", 0.2207, 0.8114, 0.9548], ["O", 0.0962, 0.5795, 0.694], ["Zr", 0.4468, 0.6644, 0.6325], ["O", 0.8683, 0.2425, 0.2878], ["O", 0.5149, 0.5387, 0.0149], ["O", 0.4519, 0.1683, 0.6788], ["O", 0.3058, 0.3183, 0.1892], ["O", 0.4298, 0.9991, 0.852]]}, "structure_after_r2scan": {"lattice_angstrom": [[10.887, -0.255, 0.119], [-0.255, 10.39, -0.024], [0.119, -0.024, 10.786]], "sites_fractional": [["O", 0.6145, 0.5824, 0.5217], ["Tm", 0.8998, 0.7533, 0.3233], ["O", 0.8597, 0.5055, 0.2461], ["N", 0.008, 0.4437, 0.9863], ["Zr", 0.9629, 0.4205, 0.3721], ["O", 0.7142, 0.6968, 0.2298], ["O", 0.3457, 0.9471, 0.1584], ["O", 0.6162, 0.0413, 0.9854], ["O", 0.1217, 0.7829, 0.3483], ["O", 0.7736, 0.5385, 0.9932], ["O", 0.1101, 0.1595, 0.3758], ["N", 0.5177, 0.8487, 0.6104], ["O", 0.7426, 0.0801, 0.5072], ["Zr", 0.6684, 0.1912, 0.3251], ["Tm", 0.1097, 0.9674, 0.4823], ["Zr", 0.5413, 0.9766, 0.1526], ["O", 0.2966, 0.9657, 0.414], ["Zr", 0.9776, 0.0964, 0.2334], ["O", 0.7175, 0.2868, 0.971], ["O", 0.3372, 0.3041, 0.4345], ["Zr", 0.0849, 0.1323, 0.7734], ["Zr", 0.4919, 0.2973, 0.5527], ["Zr", 0.6715, 0.6799, 0.0576], ["Zr", 0.2924, 0.4779, 0.31], ["O", 0.1323, 0.3355, 0.7343], ["O", 0.3178, 0.6485, 0.4284], ["O", 0.7651, 0.8193, 0.955], ["O", 0.9505, 0.0792, 0.6368], ["N", 0.5063, 0.1555, 0.2165], ["O", 0.1397, 0.4645, 0.4414], ["Zr", 0.8397, 0.3851, 0.0928], ["Tm", 0.8099, 0.1138, 0.9497], ["O", 0.2549, 0.4818, 0.9758], ["Zr", 0.9932, 0.4596, 0.8004], ["O", 0.5214, 0.7937, 0.0161], ["O", 0.1029, 0.4557, 0.215], ["Zr", 0.5467, 0.1534, 0.8348], ["Zr", 0.9465, 0.8304, 0.9776], ["O", 0.4096, 0.4452, 0.6442], ["O", 0.5106, 0.1036, 0.4783], ["O", 0.942, 0.3228, 0.5393], ["O", 0.7861, 0.8181, 0.7147], ["Zr", 0.3081, 0.7997, 0.3051], ["Zr", 0.3802, 0.6521, 0.9873], ["N", 0.19, 0.0981, 0.6317], ["O", 0.6888, 0.0053, 0.2677], ["Zr", 0.1037, 0.597, 0.0703], ["Tm", 0.1437, 0.3008, 0.0637], ["Zr", 0.8068, 0.2226, 0.6365], ["O", 0.4786, 0.312, 0.9157], ["O", 0.0232, 0.6724, 0.8929], ["Zr", 0.7579, 0.6444, 0.6273], ["O", 0.2847, 0.6386, 0.1749], ["Tm", 0.652, 0.4514, 0.853], ["Zr", 0.8469, 0.9303, 0.5774], ["O", 0.9105, 0.2444, 0.8017], ["Tm", 0.3077, 0.135, 0.2865], ["O", 0.9395, 0.9585, 0.3615], ["Tm", 0.2522, 0.9936, 0.9896], ["Tm", 0.6589, 0.5201, 0.3371], ["O", 0.2202, 0.1883, 0.9093], ["O", 0.9111, 0.9821, 0.0863], ["Zr", 0.5947, 0.9185, 0.4493], ["O", 0.9434, 0.2214, 0.0745], ["Tm", 0.6103, 0.8609, 0.8177], ["O", 0.1529, 0.0987, 0.1431], ["Tm", 0.119, 0.6605, 0.5139], ["Tm", 0.1568, 0.2818, 0.5343], ["Tm", 0.4975, 0.3468, 0.12], ["O", 0.9843, 0.8119, 0.5569], ["N", 0.6126, 0.6403, 0.7615], ["O", 0.6397, 0.2938, 0.7068], ["O", 0.9826, 0.7309, 0.1311], ["Tm", 0.3175, 0.369, 0.8108], ["O", 0.7472, 0.8014, 0.4647], ["O", 0.2212, 0.8262, 0.6272], ["Zr", 0.1844, 0.7393, 0.7894], ["O", 0.9136, 0.5879, 0.4617], ["N", 0.3525, 0.6584, 0.802], ["O", 0.6735, 0.3542, 0.2079], ["O", 0.8249, 0.4952, 0.7285], ["Tm", 0.3664, 0.9973, 0.6254], ["O", 0.4987, 0.8402, 0.3085], ["O", 0.0793, 0.9487, 0.8731], ["O", 0.6569, 0.3341, 0.4584], ["O", 0.7104, 0.0649, 0.7687], ["O", 0.4768, 0.4878, 0.2768], ["O", 0.2239, 0.7743, 0.983], ["O", 0.1111, 0.5834, 0.6973], ["Zr", 0.4686, 0.6467, 0.6416], ["O", 0.869, 0.2462, 0.298], ["O", 0.5318, 0.5396, 0.0163], ["O", 0.4182, 0.1957, 0.6986], ["O", 0.3053, 0.3219, 0.1822], ["O", 0.4209, 0.9918, 0.8369]]}, "run_times": ["r²SCAN and HSE06 on the channel's crystal in our DFT code (8 atoms): 26 s on 16 vCPUs (Intel Xeon).", "melt, quench and vibrations of the glass with PET-MAD, 6 runs (95 atoms): 1,301 to 2,140 s each on 4 vCPUs (AMD EPYC, Intel Xeon).", "r²SCAN relaxation of the glass in our DFT code, 6 runs (95 atoms): 173 to 397 s each on 16 vCPUs (AMD EPYC, Intel Xeon).", "levels of the glass in our DFT code, once with HSE06 and twice with dielectric-dependent PBE0, 6 runs (95 atoms): 188 to 353 s each on 16 vCPUs (AMD EPYC, Intel Xeon).", "melt and quench of the insulator on the channel with PET-MAD, 10 runs (212 atoms): 607 to 1,398 s each on 16 vCPUs (AMD EPYC, Intel Xeon).", "r²SCAN relaxation of the stack in our DFT code, 10 runs (212 atoms): 144 to 315 s each on 16 vCPUs (AMD EPYC, Intel Xeon)."]}